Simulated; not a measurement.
{"formula": "CaAgSn", "space_group": "P-6m2", "property": "plasma frequency and Fermi velocity", "method": {"name": "r²SCAN", "program": "The DFT code and BoltzTraP2 26.3.1", "known_error": "In our tests on 28 metals, its plasma frequencies missed the measured ones by 13% in the median and were mostly too high, most of all in the magnets Fe and FeSn, at 1.7 and 2.6 times the measured."}, "notes": ["BoltzTraP2 interpolated the bands from 200 irreducible k-points. The sums over the Fermi surface are at 300 K, without spin–orbit coupling. The plasma frequency is Drude's, unscreened. All electrons are taken to have one mean free path λ, which isn't calculated. Correlations that make electrons heavier are left out."], "structure": {"cell": {"a": 4.809, "c": 11.035}, "sites": [["Ca", "1a", 0, 0, 0], ["Ca", "2g", 0, 0, 0.3317], ["Ag", "1d", "1/3", "2/3", 0.5], ["Ag", "2i", "2/3", "1/3", 0.1889], ["Sn", "1f", "2/3", "1/3", 0.5], ["Sn", "2h", "1/3", "2/3", 0.1436]], "relaxed_in": "r²SCAN", "starting_structure": "a calculated one, made by putting other elements into a structure from the Materials Project or the Crystallography Open Database and relaxing it with the learned potential PET-OMat"}, "values": {"plasma_frequency_eV": 3.02, "rms_fermi_velocity_1e5_m_per_s": 6.12, "resistivity_times_mean_free_path_1e-16_ohm_m2": 36.0, "lowest_plasma_frequency_eV": 1.75, "highest_plasma_frequency_eV": 3.48, "resistivity_times_mean_free_path_along_best_axis_1e-16_ohm_m2": 27.6, "resistivity_times_mean_free_path_along_worst_axis_1e-16_ohm_m2": 90.9}, "ground_state": {"method": "r²SCAN", "program": "dft", "energy_above_hull_meV_per_atom": 0, "magnetic_order": "none"}, "notes_on_the_results": {"notes": ["The plasma frequency is 3.48 eV in the ab plane and 1.75 along c, with a root mean square of 3.02. On their own k-mesh, these sums have 0.23 states per eV and atom at the Fermi level.", "The resistivity times λ is 27.6 × 10⁻¹⁶ Ω m² in the ab plane and 90.9 along c, with a harmonic mean of 36.0."]}, "run_times": {"this_property": ["r²SCAN single point with band energies, 4 runs (9 atoms, 256 k-points): from 15 s (bands at 42 k-points) to 60 s (bands at 320 k-points) on 4 vCPUs, summing to 2.5 min.", "r²SCAN single point with band energies (9 atoms, 256 k-points, bands at 200 k-points): 13 s on 16 vCPUs (AMD EPYC).", "BoltzTraP2, band interpolation and Boltzmann transport, 3 runs (9 atoms, 7 bands): from 5 s (96 irreducible k-points) to 8 s (200 irreducible k-points) on 4 vCPUs (Intel Xeon), summing to 19 s.", "Together these used 15 vCPU-minutes."]}}